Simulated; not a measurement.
{"material": "amorphous Al₃₁Ge₃₁Ti₃₁Si₇ oxide", "family": "optical oxide films and glasses", "design": {"base": "Ti", "second": "Si", "second_percent": 7, "third": "Ge", "third_percent": 31, "fourth": "Al", "fourth_percent": 31}, "nominal_atomic_percent": {"Al": 10.9, "Ge": 10.9, "O": 64.85, "Si": 2.46, "Ti": 10.9}, "method": "One cell of this glass, which learned potentials quenched from the melt and DFT then relaxed. One cell's values scatter about the glass's. Springs kept the hot anions from pairing. So fast a quench leaves more disorder than a real glass has, and the composition may really crystallise or unmix. VASP then calculated the cells in r²SCAN+rVV10 at one k-point, without spin. A cell counts as relaxed if no force is over 0.15 eV/Å. A learned potential proposes how the ions follow a strain or a field, and directions in which it slides are pinned. That can leave one cell's modulus a fifth too high. The moduli are Voigt's averages, an upper bound. Neighbours are counted within 1.32 times the cation's usual distance to its three nearest anions, and their means are over the cations. The mean bond length averages each kind of bond's median. The formation energy is from the elements' crystals and molecules, whose runs had their own cutoff and k-meshes, with no correction. The electrons' responses are plain r²SCAN's. The spectrum is of independent electrons on a finer mesh, with the empty bands raised by HSE06's shift. Tauc's line is fitted where α is 30,000 to 200,000 per cm, and no gap is given where it ends well below the cells' lowest transitions. The index is at 633 nm, from ε∞ in a finite field, with that spectrum's dispersion.", "check_against_measurements": {"summary": "Against measurements on dense films and bulk glasses of oxides and oxynitrides, this method's mean error, and its root-mean-square error in a change, were: density 1% low and 5% (45 cases); Young's modulus 18% low and 21% (29 cases); index 1% high and 3% (34 cases); dielectric constant κ 3% low and 37% (76 cases); Tauc gap 13% low and 23% (31 cases, and 1 with no value). Over amorphous materials of all sorts, they were 1% high and 2% for 50 bond lengths, and 1% high and 13% for 53 coordination numbers. No formation energy or thermal conductivity was compared.", "properties": {"density": {"bar": "met", "least_change_taken_as_resolved": "12%"}, "Young's modulus": {"bar": "missed, with an error in a change of 21% (23% among films), against a bar of 11% and 64% for predicting no change", "least_change_taken_as_resolved": "26%"}, "refractive index": {"bar": "missed, with an error in a change of 4.1% among films, against a bar of 3.5% and 19% for predicting no change", "least_change_taken_as_resolved": "7%"}, "dielectric constant κ": {"bar": "missed, with an error in a change of 37% (45% among films), against a bar of 15% and 90% for predicting no change", "least_change_taken_as_resolved": "57%"}, "Tauc gap": {"bar": "missed, with an error in a change of 23%, against a bar of 9% and 39% for predicting no change", "least_change_taken_as_resolved": "26%"}, "mean bond length": {"bar": "missed, with an error in a change of 2.7% among films, against a bar of 2% and 22% for predicting no change", "least_change_taken_as_resolved": "4%"}, "mean coordination number": {"bar": "missed, with an error in a change of 13% (15% among films), against a bar of 10% and 69% for predicting no change", "least_change_taken_as_resolved": "17%"}}}, "atoms_in_the_cell": {"Al": 12, "Ge": 11, "O": 66, "Si": 2, "Ti": 11}, "density_g_per_cm3": 3.611, "youngs_modulus_gpa": 104.521, "mean_coordination": 4.611, "mean_bond_length_angstrom": 1.814, "formation_energy_ev_per_atom": -2.719, "static_dielectric_constant": 11.337, "refractive_index": 1.874, "tauc_gap_ev": 4.4, "bulk_modulus_gpa": 82.465, "shear_modulus_gpa": 40.551, "electronic_dielectric_constant": 3.395, "hse06_gap_between_levels_at_gamma_ev": 4.103, "failures": [], "structure_from_the_learned_potential": {"cubic_cell_side_angstrom": 10.835, "positions_angstrom": {"Al": [[5.934, 0.769, 9.06], [0.456, 10.739, 7.309], [8.274, 9.967, 6.638], [9.574, 7.943, 5.135], [8.763, 4.188, 1.021], [8.117, 7.94, 10.445], [5.08, 9.712, 6.109], [5.808, 3.095, 2.041], [8.263, 6.798, 7.617], [6.421, 4.003, 9.74], [1.025, 7.87, 2.747], [6.686, 8.79, 4.029]], "Ge": [[1.834, 5.022, 2.657], [4.789, 9.682, 0.255], [5.89, 4.885, 6.692], [9.786, 0.201, 0.163], [5.143, 2.2, 5.092], [7.71, 6.767, 2.529], [0.88, 6.201, 5.256], [8.909, 10.635, 3.451], [8.233, 2.761, 3.463], [10.224, 5.464, 9.642], [0.023, 8.464, 0.106]], "O": [[9.499, 9.775, 4.916], [7.143, 0.114, 7.863], [8.764, 3.005, 7.469], [7.375, 7.584, 1.075], [4.849, 8.947, 4.461], [3.196, 7.17, 8.722], [9.771, 7.153, 10.24], [7.448, 5.675, 6.516], [0.838, 8.989, 7.425], [1.29, 0.847, 6.047], [4.791, 5.65, 5.58], [0.129, 3.547, 6.154], [7.426, 9.957, 2.919], [10.039, 6.116, 5.745], [3.191, 10.201, 10.61], [1.621, 0.56, 8.504], [5.605, 5.194, 8.463], [8.802, 1.331, 4.278], [0.441, 10.126, 10.394], [9.019, 9.429, 10.665], [5.244, 8.313, 7.38], [3.298, 9.721, 6.662], [6.846, 9.598, 5.64], [7.56, 2.902, 1.778], [3.55, 2.7, 4.457], [1.835, 3.547, 1.71], [4.308, 0.78, 8.539], [2.847, 2.658, 6.866], [8.274, 7.672, 3.971], [10.678, 8.687, 1.813], [6.246, 2.14, 3.711], [6.017, 10.759, 10.571], [7.297, 7.428, 8.965], [2.819, 2.362, 10.221], [3.481, 5.561, 2.649], [4.835, 9.436, 1.961], [3.036, 5.319, 10.642], [9.83, 0.437, 1.984], [10.305, 4.371, 0.103], [4.799, 0.701, 5.95], [1.181, 2.02, 3.681], [9.816, 3.163, 2.428], [2.629, 8.4, 3.015], [6.082, 7.16, 3.266], [5.33, 3.76, 0.288], [1.005, 5.75, 8.997], [1.592, 7.663, 10.707], [5.878, 4.545, 3.072], [5.873, 3.184, 6.357], [9.563, 0.19, 7.417], [3.421, 0.039, 3.665], [4.191, 2.389, 1.865], [0.187, 1.65, 0.107], [8.408, 3.908, 4.768], [1.489, 4.783, 4.4], [8.853, 8.239, 6.8], [0.392, 7.721, 4.399], [2.201, 6.812, 6.176], [7.809, 4.699, 10.452], [6.651, 2.382, 9.03], [1.941, 0.854, 1.557], [8.607, 5.366, 2.335], [0.802, 6.248, 2.143], [8.748, 1.237, 10.067], [9.345, 5.505, 8.143], [5.092, 8.125, 10.32]], "Si": [[3.842, 9.381, 3.233], [2.208, 6.434, 9.838]], "Ti": [[8.368, 1.518, 8.346], [9.292, 4.283, 6.294], [1.563, 2.599, 5.527], [1.974, 0.669, 10.417], [5.291, 7.285, 8.774], [3.117, 0.908, 7.27], [0.361, 2.129, 1.896], [2.422, 8.243, 7.273], [3.444, 3.603, 0.42], [4.906, 5.784, 3.738], [2.9, 1.574, 2.951]]}}, "structure_relaxed_by_dft": {"cubic_cell_side_angstrom": 10.829, "positions_angstrom": {"Al": [[5.936, 0.764, 9.058], [0.465, 10.733, 7.299], [8.274, 9.964, 6.633], [9.572, 7.94, 5.137], [8.754, 4.18, 1.013], [8.107, 7.939, 10.433], [5.072, 9.706, 6.114], [5.806, 3.086, 2.04], [8.261, 6.8, 7.615], [6.421, 3.998, 9.731], [1.017, 7.874, 2.752], [6.677, 8.781, 4.041]], "Ge": [[1.833, 5.018, 2.653], [4.787, 9.667, 0.257], [5.886, 4.88, 6.679], [9.787, 0.204, 0.157], [5.143, 2.194, 5.083], [7.703, 6.772, 2.527], [0.891, 6.211, 5.255], [8.897, 10.629, 3.448], [8.227, 2.77, 3.462], [10.212, 5.444, 9.638], [0.017, 8.455, 0.105]], "O": [[9.489, 9.773, 4.92], [7.145, 0.116, 7.857], [8.738, 3.027, 7.47], [7.363, 7.589, 1.07], [4.842, 8.941, 4.469], [3.196, 7.155, 8.711], [9.755, 7.134, 10.243], [7.445, 5.676, 6.515], [0.835, 8.982, 7.432], [1.303, 0.843, 6.033], [4.787, 5.653, 5.57], [0.129, 3.55, 6.156], [7.405, 9.955, 2.928], [10.036, 6.119, 5.729], [3.192, 10.194, 10.605], [1.616, 0.569, 8.499], [5.603, 5.181, 8.46], [8.793, 1.334, 4.28], [0.452, 10.122, 10.394], [9.021, 9.421, 10.642], [5.22, 8.308, 7.386], [3.29, 9.731, 6.666], [6.838, 9.586, 5.652], [7.558, 2.901, 1.763], [3.543, 2.691, 4.453], [1.826, 3.548, 1.691], [4.309, 0.759, 8.539], [2.845, 2.662, 6.866], [8.268, 7.667, 3.978], [10.667, 8.69, 1.817], [6.251, 2.137, 3.7], [6.031, 10.728, 10.559], [7.288, 7.424, 8.958], [2.835, 2.366, 10.208], [3.492, 5.525, 2.606], [4.831, 9.439, 1.968], [3.046, 5.32, 10.637], [9.817, 0.442, 1.978], [10.306, 4.347, 0.111], [4.805, 0.697, 5.949], [1.178, 2.04, 3.673], [9.81, 3.168, 2.434], [2.636, 8.364, 3.014], [6.072, 7.161, 3.265], [5.339, 3.764, 0.298], [1.004, 5.735, 8.992], [1.589, 7.649, 10.707], [5.876, 4.537, 3.081], [5.877, 3.176, 6.351], [9.562, 0.199, 7.409], [3.389, 0.023, 3.679], [4.185, 2.39, 1.868], [0.204, 1.658, 0.101], [8.401, 3.919, 4.768], [1.518, 4.786, 4.408], [8.851, 8.237, 6.799], [0.402, 7.741, 4.411], [2.218, 6.82, 6.175], [7.819, 4.698, 10.426], [6.641, 2.378, 9.024], [1.931, 0.856, 1.556], [8.584, 5.358, 2.322], [0.783, 6.246, 2.166], [8.743, 1.247, 10.058], [9.355, 5.512, 8.122], [5.078, 8.098, 10.327]], "Si": [[3.837, 9.367, 3.237], [2.206, 6.426, 9.829]], "Ti": [[8.368, 1.525, 8.331], [9.29, 4.294, 6.292], [1.559, 2.606, 5.523], [1.978, 0.678, 10.4], [5.282, 7.268, 8.776], [3.123, 0.914, 7.266], [0.357, 2.137, 1.887], [2.427, 8.25, 7.279], [3.449, 3.607, 0.424], [4.899, 5.784, 3.724], [2.894, 1.561, 2.953]]}}, "run_times": ["melt and quench on the learned potential PET-MAD-S 1.6 (with VASP's single points, to correct its pressure), 6 runs (97 to 102 atoms): 6,772 to 9,875 s each on 4 vCPUs (AMD EPYC).", "r²SCAN+rVV10 relaxation in VASP, 6 runs (97 to 102 atoms): 648 to 1,416 s each on 16 vCPUs (AMD EPYC).", "r²SCAN response to a field in VASP, 4 runs (97 to 102 atoms): 1,220 to 1,707 s each on 16 vCPUs (AMD EPYC, Intel Xeon).", "r²SCAN response to a field in VASP (again, by damped steps, as the Born charges had missed their sum rule) (97 atoms): 2,744 s on 16 vCPUs (AMD EPYC).", "r²SCAN+rVV10 force constants in VASP, 4 runs (97 to 102 atoms): 844 to 1,589 s each on 16 vCPUs (AMD EPYC, Intel Xeon).", "r²SCAN+rVV10 elastic constants in VASP, 6 runs (97 to 102 atoms): 1,423 to 2,000 s each on 16 vCPUs (AMD EPYC, Intel Xeon).", "HSE06 levels in VASP, 4 runs (97 to 102 atoms): 228 to 266 s each on 16 vCPUs (AMD EPYC, Intel Xeon).", "r²SCAN optical spectrum in VASP, 4 runs (97 to 102 atoms): 662 to 1,102 s each on 16 vCPUs (AMD EPYC)."]}